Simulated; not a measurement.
{"formula": "Cs3Pb2SnCl9", "space_group": "P-3m1", "property": "refractive index and optical absorption", "method": {"name": "r²SCAN+rVV10 by independent particles, moved to HSE06's gap, without excitons, local fields, phonons or spin–orbit coupling", "program": "dft", "known_error": "In our tests on 54 crystals with direct gaps over 1.2 eV, it missed the refractive index measured below the gap by 3% on average, while Abbe numbers were about a quarter too high, and absorption near the edge was often only half the measured."}, "notes": ["The onsets share the error of HSE06's gap. In our tests on 56 compounds of Tl, Pb or Bi, HSE06 without spin–orbit coupling missed the measured gap by 0.5 eV on average, and was usually too wide.", "If this is a halide perovskite, its gap with the coupling is far too narrow: in our tests by 0.5 eV with germanium, and in static cubic cells by 1.1 to 2.1 with tin and 1.5 with lead.", "The remaining notes are on the crystal's structure and ground state.", "Without spin–orbit coupling, the gap in r²SCAN+rVV10 of a compound of Pb, Bi or Po can be far wider than the real one, as it is in PbTe and Bi₂Te₃.", "With spin–orbit coupling a gap in r²SCAN+rVV10 is usually too narrow, so it needn't be nearer the real one than the gap without."], "caution": "Some of these results are doubtful; see the notes after them.", "values": {"refractive_index_at_long_wavelengths": 2.01, "electronic_permittivity": 4.03, "refractive_index_at_589_nm": 2.29, "birefringence_at_long_wavelengths": 0.001, "birefringence_at_589_nm": 0.002, "abbe_number": null, "onset_of_direct_absorption_at_1_per_μm_eV": 2.11, "onset_above_band_gap_eV": 0.02, "onset_of_direct_absorption_at_10_per_μm_eV": 2.98, "direct_absorption_at_589_nm_per_μm": 0.82, "efficiency_of_an_ideal_solar_cell_0.5_μm_thick_by_direct_absorption_percent": 19.8}, "structure": {"cell": {"a": 7.91, "c": 9.687}, "sites": [["Cs", "1a", 0, 0, 0], ["Cs", "2d", "1/3", "2/3", 0.3334], ["Pb", "2d", "1/3", "2/3", 0.8305], ["Sn", "1b", 0, 0, 0.5], ["Cl", "3e", 0.5, 0, 0], ["Cl", "6i", 0.1646, 0.8354, 0.6641]], "relaxed_in": "r²SCAN+rVV10", "starting_structure": "a calculated one from the Alexandria database"}, "ground_state": {"method": "r²SCAN+rVV10", "program": "dft", "energy_above_hull_meV_per_atom": 28, "magnetic_order": "none"}, "notes_on_the_results": {"notes": ["Every transition is moved up by 0.35 eV, which makes the least direct gap 2.09 eV, as in HSE06. That is also its band gap.", "The transition across r²SCAN+rVV10's least direct gap, at A, is allowed: its Kane energy 2|p|²/m is 9.44 eV, as a mean over polarisations (9.5 across c and 9.4 along c). That is summed over the 3 transitions within about 0.03 eV of the lowest.", "Up to 9 eV, the mean ε₂, smoothed by 0.1 eV, has peaks of 3.5 at 3.7 eV, 2.7 at 5.1 eV, 3.2 at 6.2 eV and 2.3 at 8.0 eV.", "Light of 589 nm lies above the direct gap, so the index there is the real part of a complex one, which we haven't tested and which can change fast with the wavelength. The mean index rises by 0.1217 from 656 to 486 nm, for an Abbe number of 10.6, which doesn't count, since the crystal absorbs at or near those wavelengths.", "Sunlight (AM1.5G) offers 12.7 mA/cm² above the band gap of 2.09 eV, of which a film 500 nm thick on a mirror, with no reflection at its front, absorbs 12.0. With only the radiative loss of a perfect absorber with that gap, a film's efficiency would be 19.8%.", "Spin–orbit coupling, which is left out, narrows the least direct gap by 1.02 eV, and may move the onsets by as much. The absorption at 589 nm could then be much stronger. A solar cell's efficiency could be far from this one."]}, "run_times": {"this_property": ["HSE06 single point (15 atoms, 18 k-points): 9 s on 16 vCPUs (AMD EPYC).", "r²SCAN+rVV10 single point with independent-particle optics (15 atoms, 36 k-points, 156 bands, k·p interpolation between the k-points): 76 s on 4 vCPUs (Intel Xeon).", "r²SCAN+rVV10 single point with independent-particle optics (15 atoms, 36 k-points, 1 k-point for the optics, 31 empty bands): 53 s on 4 vCPUs (Intel Xeon).", "Together these used 11 vCPU-minutes."]}}